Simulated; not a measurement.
{"formula": "La5Ni2In", "space_group": "I4/mcm", "property": "plasma frequency and Fermi velocity", "method": {"name": "r²SCAN", "program": "The DFT code and BoltzTraP2 26.3.1", "known_error": "In our tests on 28 metals, its plasma frequencies missed the measured ones by 13% in the median and were mostly too high, most of all in the magnets Fe and FeSn, at 1.7 and 2.6 times the measured."}, "notes": ["BoltzTraP2 interpolated the bands from 851 irreducible k-points. The sums over the Fermi surface are at 300 K, without spin–orbit coupling. The plasma frequency is Drude's, unscreened. All electrons are taken to have one mean free path λ, which isn't calculated. Correlations that make electrons heavier are left out.", "These are the figures of the magnetic order that is given, and can change much with that order."], "caution": "The crystal's structure or ground state is in some doubt; see the notes after the results.", "structure": {"cell": {"a": 8.108, "c": 13.856}, "sites": [["La", "4c", 0, 0, 0], ["La", "16l", 0.1567, 0.6567, 0.1354], ["Ni", "8h", 0.3778, 0.8778, 0], ["In", "4a", 0, 0, 0.25]], "relaxed_in": "r²SCAN", "starting_structure": "a calculated one from the Alexandria database"}, "values": {"plasma_frequency_eV": 2.15, "rms_fermi_velocity_1e5_m_per_s": 2.47, "resistivity_times_mean_free_path_1e-16_ohm_m2": 28.2, "lowest_plasma_frequency_eV": 2.14, "highest_plasma_frequency_eV": 2.16, "resistivity_times_mean_free_path_along_best_axis_1e-16_ohm_m2": 27.6, "resistivity_times_mean_free_path_along_worst_axis_1e-16_ohm_m2": 28.5, "spin_polarisation_of_current_percent": 3}, "ground_state": {"method": "r²SCAN", "program": "dft", "energy_above_hull_meV_per_atom": 38, "magnetic_order": "ferromagnetic", "kind_of_order_is_decided_in_this_method": false}, "notes_on_the_results": {"notes": ["The plasma frequency is 2.16 eV in the ab plane and 2.14 along c, with a root mean square of 2.15.", "The resistivity times λ is 28.5 × 10⁻¹⁶ Ω m² in the ab plane and 27.6 along c, with a harmonic mean of 28.2.", "The mean plasma frequency is 1.54 eV for the majority spin and 1.50 eV for the minority spin, which add in squares. In these sums the two spins have 0.37 and 0.46 states per eV and atom, with root-mean-square velocities of 2.66 and 2.31 × 10⁵ m/s. With one relaxation time, the current's spin polarisation is 3%, in favour of the majority spin.", "The remaining notes are on the crystal's structure and ground state.", "The magnetic order is undecided, since the lowest states are too close to rank with confidence. DFT often gives a metal weak moments that the real one lacks, so this one's may not be real."]}, "run_times": {"this_property": ["r²SCAN single point with band energies, 10 runs (16 atoms, 200 k-points, spin-polarised): from 67 s (bands at 59 k-points) to 4.0 min (bands at 320 k-points) on 16 vCPUs (AMD EPYC), summing to 26 min.", "BoltzTraP2, band interpolation and Boltzmann transport, 5 runs (16 atoms, 24 bands): from 4 s (148 irreducible k-points) to 15 s (851 irreducible k-points) on 4 vCPUs (AMD EPYC), summing to 36 s.", "Together these used 6.8 vCPU-hours."]}}